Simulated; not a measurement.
{"formula": "BaY5Zn6", "space_group": "Cmmm", "property": "relaxed structure and formation energy", "method": {"name": "r²SCAN", "program": "dft", "known_error": "On alloys and other crystals with few anions or none in our tests, it missed measured formation enthalpies by 0.05 eV per atom and volumes by 1.5% on average. Its competing phases and elements may have used any of our builds. Put on one zero, their energies agreed within 0.13 meV per atom in nine of ten, but about one magnetic run in fifty ended in another state."}, "notes": ["The hull is built from a list of measured and predicted phases of these elements, in the same method. Most of those were relaxed by a learned potential and then loosely by DFT, which in a few left the potential's cell as it was.", "In our tests the cohesive energies of 22 transition metals missed by 0.4 eV per atom on average, and a compound carries its elements' errors in proportion.", "The states at the Fermi level are averaged over about 0.1 eV.", "A label such as Y1 counts that element's sites, in the structure's order.", "The formation energy is relative to bcc Ba, hcp Y (ferromagnetic in r²SCAN, unlike the real metal; the moments lower that metal by about 40 meV per Y atom) and hcp Zn.", "Our list of phases has no other structure of this formula, so none was compared."], "values": {"formation_energy_eV_per_atom": -0.284, "energy_above_hull_meV_per_atom": 85, "cohesive_energy_eV_per_atom": 2.91, "band_gap_eV": 0.0, "states_at_fermi_level_per_eV_per_atom": 0.72, "unenhanced_sommerfeld_coefficient_mJ_per_K2_per_mol_of_atoms": 1.71, "density_g_per_cm3": 5.59, "volume_Å3_per_atom": 24.11, "magnetic_order": "none", "dimensions_of_bonding": 3, "is_polar": false, "nearest_neighbours_Å": {"Y–Zn": 2.99, "Ba–Zn": 3.25}, "neighbours": {"Ba": "8 Zn (4 at 3.25 and 4 at 3.37 Å) and 6 Y (2 at 3.62 and 4 at 3.68 Å)", "Y1": "8 Zn (4 at 3.03 and 4 at 3.23 Å), 4 Y at 3.59 Å and 2 Ba at 3.62 Å", "Y2": "8 Zn (2 at 3.08, 4 at 3.22 and 2 at 3.31 Å), 4 Y (2 at 3.59 and 2 at 3.62 Å) and 2 Ba at 3.68 Å", "Y3": "8 Zn (2 at 2.99, 2 at 3.03 and 4 at 3.08 Å) and 4 Y (2 at 3.59 and 2 at 3.62 Å)", "Zn1": "6 Y (2 at 2.99, 2 at 3.03 and 2 at 3.31 Å), 1 Zn at 3.24 Å and 2 Ba at 3.25 Å", "Zn2": "7 Y at 3.03 to 3.23 Å, 3 Zn (1 at 3.36 and 2 at 3.43 Å) and 1 Ba at 3.37 Å"}, "lowest_mixture_of_other_formulas": [{"formula": "YZn", "space_group": "Pm-3m", "share_of_atoms": 0.667, "formation_energy_eV_per_atom": -0.385, "structure_is_from": "the Materials Project"}, {"formula": "YZn2", "space_group": "Imma", "share_of_atoms": 0.25, "formation_energy_eV_per_atom": -0.453, "structure_is_by_analogy": true}, {"formula": "Ba", "share_of_atoms": 0.083}], "energy_above_that_mixture_meV_per_atom": 85}, "structure": {"cell": {"a": 5.128, "b": 15.573, "c": 7.244}, "sites": [["Ba", "2a", 0, 0, 0], ["Y", "2d", 0, 0, 0.5], ["Y", "4i", 0, 0.3305, 0], ["Y", "4j", 0, 0.3387, 0.5], ["Zn", "4l", 0, 0.5, 0.276], ["Zn", "8n", 0, 0.1769, 0.2678]], "relaxed_in": "r²SCAN", "before_relaxation": {"source": "a guess, made by putting other elements into a known structure and scaling its cell", "space_group": "Cmmm", "cell": {"a": 5.159, "b": 15.471, "c": 7.333}, "sites": [["Ba", "2a", 0, 0, 0], ["Y", "2d", 0, 0, 0.5], ["Y", "4i", 0, 0.3349, 0], ["Y", "4j", 0, 0.333, 0.5], ["Zn", "4l", 0, 0.5, 0.2564], ["Zn", "8n", 0, 0.1693, 0.2509]]}}, "notes_on_the_results": {"notes": ["DFT reaches this structure both by itself and after a learned potential has taken the relaxation's first steps. No distortion of lower symmetry was looked for, except any that an order of spins or orbitals brings, so the crystal may be unstable against one.", "No lower state came from starting with parallel or opposed spins."]}, "run_times": {"relaxation_and_ground_state": ["The learned potential PET-MAD, first guess at the structure, which DFT may not use (12 atoms): 13 s on 4 vCPUs (AMD EPYC).", "r²SCAN single point, 3 runs (12 atoms): from 16 s (144 k-points, light settings) to 33 s (48 k-points, spin-polarised) on 4 vCPUs (AMD EPYC), summing to 76 s.", "r²SCAN single point, 14 runs (12 atoms): from 6 s to 20 s (both of those: 144 k-points, spin-polarised, light settings) on 16 vCPUs (AMD EPYC), summing to 2.7 min.", "r²SCAN relaxation (12 atoms, 144 k-points, 5 steps): 14 s on 16 vCPUs (AMD EPYC).", "r²SCAN relaxation (12 atoms, 48 k-points, 6 steps): 18 s on 4 vCPUs (AMD EPYC).", "r²SCAN single point with band energies (12 atoms, 160 k-points, bands at 152 k-points): 17 s on 16 vCPUs (AMD EPYC).", "Together these used 59 vCPU-minutes."]}}